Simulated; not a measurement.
{"series": "Zr on B's site in different crystals, at a charge of +1, as a scatterer of heat", "what_changes": "the host, in order of its own conductivity", "about": "These values are gathered from the members' own records, and the series may have further members that aren't given here. A pair of members is compared in the methods that have both. The methods disagree on it if two put it in opposite orders, each by more than any stated margin, and it's otherwise too close to tell if one is within that margin. Signs are counted likewise. A percentage is null where the mean size is within the margin. Agreement between methods doesn't show that they're right.", "quantities": [{"quantity": "the thermal resistivity that 1e20 defects per cm³ add at 300 K, in m K/kW", "methods_and_checks": ["Each value is from VASP's force constants in that method, our T-matrix for one defect, and phono3py's Boltzmann equation, with our own sum over the three lowest branches. HSE06 and PBEsol take part of their force constants from r²SCAN, so the three aren't independent. Scattering by free carriers is left out, and for dopants that give them the measured added resistivity is typically four times r²SCAN's. For other impurities r²SCAN's is typically off by a factor of 1.6, either way. Both missed our pass mark of 1.5. Defects nearly always lower the conductivity, so the tally of signs says little here."], "members": [{"member": "BP", "note": "In r²SCAN the guest has moved 0.9 Å off the site of the B that it replaces, so it isn't a plain substitution.", "r²SCAN": 6.37, "HSE06": 6.04, "PBEsol": 6.46}, {"member": "cubic BN", "r²SCAN": 2.57, "HSE06": 2.41, "PBEsol": 2.44}, {"member": "BAs", "note": "In r²SCAN the guest has moved 1.0 Å off the site of the B that it replaces, so it isn't a plain substitution.", "r²SCAN": 10.1, "HSE06": 9.75, "PBEsol": 10.1}], "agreement": {"all methods": {"on_each_member's_sign": {"agree": 3, "disagree": 0}, "on_each_pair's_order": {"agree": 3, "disagree": 0}}, "HSE06 against r²SCAN": {"on_each_member's_sign": {"agree": 3, "disagree": 0}, "on_each_pair's_order": {"agree": 3, "disagree": 0}, "mean_difference": -0.28, "mean_absolute_difference_as_percent_of_the_mean_size": 4.4, "mean_absolute_difference_in_changes_between_members_as_percent_of_their_mean_size": 2.5}, "PBEsol against r²SCAN": {"on_each_member's_sign": {"agree": 3, "disagree": 0}, "on_each_pair's_order": {"agree": 3, "disagree": 0}, "mean_difference": -0.0133, "mean_absolute_difference_as_percent_of_the_mean_size": 1.2, "mean_absolute_difference_in_changes_between_members_as_percent_of_their_mean_size": 2.9}}}, {"quantity": "the fall in the conductivity, as a mean over directions, at 300 K with 1e20 defects per cm³, in per cent", "methods_and_checks": ["Each value is from VASP's force constants in that method, our T-matrix for one defect, and phono3py's Boltzmann equation, with our own sum over the three lowest branches. HSE06 and PBEsol take part of their force constants from r²SCAN, so the three aren't independent. Scattering by free carriers is left out, and for dopants that give them the measured added resistivity is typically four times r²SCAN's. For other impurities r²SCAN's is typically off by a factor of 1.6, either way. Both missed our pass mark of 1.5. Defects nearly always lower the conductivity, so the tally of signs says little here."], "members": [{"member": "BP", "note": "In r²SCAN the guest has moved 0.9 Å off the site of the B that it replaces, so it isn't a plain substitution.", "r²SCAN": 74.2, "HSE06": 75.6, "PBEsol": 75.4}, {"member": "cubic BN", "r²SCAN": 66.9, "HSE06": 67.9, "PBEsol": 67.3}, {"member": "BAs", "note": "In r²SCAN the guest has moved 1.0 Å off the site of the B that it replaces, so it isn't a plain substitution.", "r²SCAN": 93.6, "HSE06": 94.0, "PBEsol": 92.7}], "agreement": {"margin": 1.0, "all methods": {"on_each_member's_sign": {"agree": 3, "disagree": 0}, "on_each_pair's_order": {"agree": 3, "disagree": 0}}, "HSE06 against r²SCAN": {"on_each_member's_sign": {"agree": 3, "disagree": 0}, "on_each_pair's_order": {"agree": 3, "disagree": 0}, "mean_difference": 0.933, "mean_absolute_difference_as_percent_of_the_mean_size": 1.2, "mean_absolute_difference_in_changes_between_members_as_percent_of_their_mean_size": 3.7}, "PBEsol against r²SCAN": {"on_each_member's_sign": {"agree": 3, "disagree": 0}, "on_each_pair's_order": {"agree": 3, "disagree": 0}, "mean_difference": 0.233, "mean_absolute_difference_as_percent_of_the_mean_size": 1.1, "mean_absolute_difference_in_changes_between_members_as_percent_of_their_mean_size": 7.9}}}, {"quantity": "the guest's mean stiffness against being moved alone, as a change in per cent from that of the atom that it replaces", "methods_and_checks": ["Each value is from VASP's force constants in that method, our T-matrix for one defect, and phono3py's Boltzmann equation, with our own sum over the three lowest branches. HSE06 and PBEsol take part of their force constants from r²SCAN, so the three aren't independent. Scattering by free carriers is left out, and for dopants that give them the measured added resistivity is typically four times r²SCAN's. For other impurities r²SCAN's is typically off by a factor of 1.6, either way. Both missed our pass mark of 1.5."], "members": [{"member": "BP", "note": "In r²SCAN the guest has moved 0.9 Å off the site of the B that it replaces, so it isn't a plain substitution.", "r²SCAN": 17.0, "HSE06": 13.0, "PBEsol": 13.0}, {"member": "cubic BN", "r²SCAN": 26.0, "HSE06": 21.0, "PBEsol": 22.0}, {"member": "BAs", "note": "In r²SCAN the guest has moved 1.0 Å off the site of the B that it replaces, so it isn't a plain substitution.", "r²SCAN": 18.0, "HSE06": 13.0, "PBEsol": 13.0}], "agreement": {"margin": 2.0, "all methods": {"on_each_member's_sign": {"agree": 3, "disagree": 0}, "on_each_pair's_order": {"agree": 2, "disagree": 0, "too_close_to_tell": 1}}, "HSE06 against r²SCAN": {"on_each_member's_sign": {"agree": 3, "disagree": 0}, "on_each_pair's_order": {"agree": 2, "disagree": 0, "too_close_to_tell": 1}, "mean_difference": -4.67, "mean_absolute_difference_as_percent_of_the_mean_size": 23.0, "mean_absolute_difference_in_changes_between_members_as_percent_of_their_mean_size": 11.1}, "PBEsol against r²SCAN": {"on_each_member's_sign": {"agree": 3, "disagree": 0}, "on_each_pair's_order": {"agree": 2, "disagree": 0, "too_close_to_tell": 1}, "mean_difference": -4.33, "mean_absolute_difference_as_percent_of_the_mean_size": 21.3, "mean_absolute_difference_in_changes_between_members_as_percent_of_their_mean_size": 11.1}}}]}